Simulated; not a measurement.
{"formula": "FeNb4V3Se20", "space_group": "Pm", "property": "Bader charges", "method": {"name": "r²SCAN+rVV10, with Bader's analysis of the density", "program": "our DFT code", "known_error": "In our tests on over 100 crystals, our DFT code's and VASP's mean charges of an element differed by 0.01 e in the median, and by about 0.3 e at most, in perchlorates, where our DFT code's match a calculation with all the electrons."}, "notes": ["Sites are numbered by element in the order of the structure's list, and are given only where an element's atoms differ by 0.05 e or more.", "A Bader charge is not an oxidation state: in a salt it's usually smaller, and in an alloy it also counts how the atoms share the space.", "Our own script averages the atoms' charges, and gives any maximum of the density on a bond between two like atoms of a non-metal or metalloid to those atoms.", "Electrons between the atoms, as in an electride, count as an atom's unless the density has a maximum there.", "The remaining notes are on the crystal's structure and ground state.", "Without a U, r²SCAN+rVV10 can turn an insulating sulfide or selenide with moments into a metal, as r²SCAN did GaV₄S₈ in our tests, though most such metals had no gap in HSE06 either.", "r²SCAN+rVV10 can give a metal moments that are too large, or that the real one lacks, and can choose the wrong order."], "caution": "The crystal's structure or ground state is in some doubt; see the notes after the results.", "structure": {"cell": {"a": 9.197, "b": 3.5, "c": 18.857, "beta": 90.77}, "sites": [["Fe", "1a", 0.0022, 0, 0.0076], ["Nb", "1a", 0.0097, 0, 0.7304], ["Nb", "1a", 0.5097, 0, 0.2309], ["Nb", "1b", 0.1898, 0.5, 0.3679], ["Nb", "1b", 0.6947, 0.5, 0.8677], ["V", "1a", 0.4889, 0, 0.5019], ["V", "1b", 0.2038, 0.5, 0.0996], ["V", "1b", 0.711, 0.5, 0.5967], ["Se", "1a", 0.0161, 0, 0.3032], ["Se", "1a", 0.0249, 0, 0.1355], ["Se", "1a", 0.014, 0, 0.4288], ["Se", "1a", 0.4071, 0, 0.0947], ["Se", "1a", 0.4045, 0, 0.3677], ["Se", "1a", 0.5171, 0, 0.8052], ["Se", "1a", 0.5221, 0, 0.9304], ["Se", "1a", 0.526, 0, 0.6297], ["Se", "1a", 0.91, 0, 0.5936], ["Se", "1a", 0.9081, 0, 0.8662], ["Se", "1b", 0.1753, 0.5, 0.9704], ["Se", "1b", 0.188, 0.5, 0.6709], ["Se", "1b", 0.1825, 0.5, 0.7958], ["Se", "1b", 0.2955, 0.5, 0.2321], ["Se", "1b", 0.2897, 0.5, 0.5051], ["Se", "1b", 0.6742, 0.5, 0.469], ["Se", "1b", 0.6862, 0.5, 0.1698], ["Se", "1b", 0.6839, 0.5, 0.2949], ["Se", "1b", 0.7957, 0.5, 0.7309], ["Se", "1b", 0.799, 0.5, 0.0045]], "relaxed_in": "r²SCAN+rVV10", "starting_structure": "a calculated one from the Materials Project"}, "values": {"mean_charges_e": {"Fe": 0.99, "Nb": 1.65, "V": 1.39, "Se": -0.59}, "charges_of_unlike_sites_e": {"Se1": -0.33, "Se2": -0.79, "Se3": -0.31, "Se4": -0.75, "Se5": -0.8, "Se6": -0.35, "Se7": -0.28, "Se8": -0.82, "Se9": -0.76, "Se10": -0.74, "Se11": -0.73, "Se12": -0.3, "Se13": -0.33, "Se14": -0.79, "Se15": -0.76, "Se16": -0.82, "Se17": -0.28, "Se18": -0.35, "Se19": -0.8, "Se20": -0.64}, "mean_basin_volumes_Å3": {"Fe": 10.9, "Nb": 12.8, "V": 10.1, "Se": 25.7}}, "ground_state": {"method": "r²SCAN+rVV10", "program": "our DFT code", "energy_above_hull_meV_per_atom": 5, "magnetic_order": "ferrimagnetic", "kind_of_order_is_decided_in_this_method": false}, "notes_on_the_results": {"notes": ["The remaining notes are on the crystal's structure and ground state.", "The magnetic order is undecided, since the lowest states are too close to rank with confidence."]}, "run_times": {"this_property": ["Our DFT code, r²SCAN+rVV10 single point with Bader charges (28 atoms, 144 k-points, spin-polarised): 5.0 min on 16 vCPUs (AMD EPYC)."]}}